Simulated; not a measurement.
{"formula": "AgCd2GaSe4", "space_group": "Pmn2_1", "property": "Seebeck coefficient against doping and temperature", "of": {"carriers": "holes"}, "method": {"name": "Boltzmann equation at a constant relaxation time, on r²SCAN's bands with spin–orbit coupling and without rVV10", "program": "The DFT code and BoltzTraP2 26.3.1", "known_error": "In our tests on 18 doped crystals with gaps under 1 eV in r²SCAN, it missed 76 measured coefficients by 24 μV/K in the median, and nine in ten by under 100. Our checks add no k-points between the lines that a note describes, so a value can occasionally be off by several times what they show, above all where many bands cross near an edge, as in a supercell."}, "notes": ["Each mass is that of one parabolic band with as many holes and the same conductivity or Seebeck coefficient.", "The values without an axis are for grains of all orientations side by side.", "While one sign of carrier conducts, the coefficient depends on how the relaxation time changes with energy, and not on its length. The second set of values has scattering in proportion to the density of states, which in doped crystals missed measurements by more, nearly always falling short, and sometimes had the wrong sign.", "Doping only moves the Fermi level in the static crystal's bands, which is crude at 10²¹ per cm³. Phonon drag and polarons are left out, and whether the crystal can be so doped or so heated isn't calculated.", "The remaining notes are on the crystal's structure and ground state.", "r²SCAN+rVV10 puts Cu's and Ag's filled d levels too high, so such a compound's gap is typically 0.6 to 1.1 eV too narrow, and can close."], "caution": "Some of these results are doubtful; see the notes after them.", "values": {"net_doping_per_cm3": [1e+18, 1e+19, 1e+20, 1e+21], "seebeck_coefficient_microvolt_per_K": {"300 K": [472, 281, 132, 48], "600 K": [602, 406, 224, 92], "900 K": [615, 478, 288, 129]}, "seebeck_coefficient_with_scattering_by_density_of_states_microvolt_per_K": {"300 K": [383, 195, 62, 4], "600 K": [505, 310, 135, 21], "900 K": [null, 361, 192, 45]}, "seebeck_coefficient_by_axis_microvolt_per_K": {"a": {"300 K": [514, 321, 154, 45], "600 K": [626, 429, 240, 91], "900 K": [615, 491, 298, 131]}, "b": {"300 K": [448, 257, 109, 42], "600 K": [575, 379, 200, 82], "900 K": [609, 455, 266, 116]}, "c": {"300 K": [513, 321, 156, 56], "600 K": [633, 436, 248, 105], "900 K": [626, 502, 309, 141]}}, "conductivity_over_relaxation_time_1e18_per_ohm_m_s": {"300 K": [0.035, 0.33, 2.7, 19], "600 K": [0.026, 0.25, 2.3, 17], "900 K": [0.021, 0.2, 2.0, 15]}, "conductivity_over_relaxation_time_by_axis_1e18_per_ohm_m_s": {"a": {"300 K": [0.019, 0.19, 1.9, 16], "600 K": [0.018, 0.18, 1.8, 14], "900 K": [0.017, 0.16, 1.5, 13]}, "b": {"300 K": [0.066, 0.62, 4.1, 22], "600 K": [0.039, 0.38, 3.3, 20], "900 K": [0.028, 0.27, 2.5, 17]}, "c": {"300 K": [0.02, 0.2, 2.0, 18], "600 K": [0.02, 0.2, 2.0, 17], "900 K": [0.019, 0.18, 1.8, 16]}}, "undoped_seebeck_coefficient_microvolt_per_K": {"600 K": -662, "900 K": -457}, "undoped_seebeck_coefficient_with_scattering_by_density_of_states_microvolt_per_K": {"600 K": -800, "900 K": -523}, "undoped_seebeck_coefficient_by_axis_microvolt_per_K": {"a": {"600 K": null, "900 K": -480}, "b": {"600 K": -571, "900 K": -414}, "c": {"600 K": -712, "900 K": -477}}, "undoped_conductivity_over_relaxation_time_1e18_per_ohm_m_s": {"600 K": 0.00034, "900 K": 0.015}, "undoped_conductivity_over_relaxation_time_by_axis_1e18_per_ohm_m_s": {"a": {"600 K": null, "900 K": 0.014}, "b": {"600 K": 0.00035, "900 K": 0.015}, "c": {"600 K": 0.00035, "900 K": 0.015}}, "undoped_carriers_of_each_sign_per_cm3": {"600 K": 1300000000000000.0, "900 K": 6.4e+16}, "fermi_level_below_the_valence_band_top_eV": {"300 K": [-0.08, -0.01, 0.07, 0.25], "600 K": [-0.22, -0.1, 0.03, 0.23], "900 K": [-0.41, -0.23, -0.04, 0.2]}, "conductivity_mass_in_electron_masses": {"300 K": [0.81, 0.84, 1.0, 1.5], "600 K": [1.1, 1.1, 1.2, 1.6], "900 K": [1.4, 1.4, 1.4, 1.9]}, "seebeck_mass_in_electron_masses": {"300 K": [0.85, 0.88, 1.1, 1.6], "600 K": [1.2, 1.2, 1.3, 1.6], "900 K": [1.4, 1.4, 1.4, 1.6]}, "highest_power_factor_over_relaxation_time_1e10_W_per_m_K2_s": {"300 K": 5.0, "600 K": 15, "900 K": 26}, "doping_at_that_power_factor_per_cm3": {"300 K": 2e+20, "600 K": 5e+20, "900 K": 7e+20}, "seebeck_coefficient_at_that_power_factor_microvolt_per_K": {"300 K": 96, "600 K": 120, "900 K": 147}, "with_a_coefficient_of_at_least_100_microvolt_per_K": {"highest_power_factor_over_relaxation_time_1e10_W_per_m_K2_s": {"300 K": 5.0}, "doping_at_that_power_factor_per_cm3": {"300 K": 2e+20}, "seebeck_coefficient_at_that_power_factor_microvolt_per_K": {"300 K": 100}}, "gap_of_these_bands_eV": 0.96}, "structure": {"cell": {"a": 8.481, "b": 7.217, "c": 6.912}, "sites": [["Ag", "2a", 0, 0.1579, 0], ["Cd", "4b", 0.2466, 0.3252, 0.495], ["Ga", "2a", 0, 0.8228, 0.4997], ["Se", "2a", 0, 0.1367, 0.6183], ["Se", "2a", 0, 0.822, 0.1513], ["Se", "4b", 0.2369, 0.6744, 0.6128]], "relaxed_in": "r²SCAN+rVV10", "starting_structure": "a calculated one from the Open Quantum Materials Database"}, "ground_state": {"method": "r²SCAN+rVV10", "program": "dft", "energy_above_hull_meV_per_atom": 2, "magnetic_order": "none"}, "notes_on_the_results": {"notes": ["The undoped crystal's own electrons and holes change the coefficient by 10 μV/K or more up to 10¹⁸ per cm³ at 900 K, and the second set's often at heavier doping and lower temperature too. Those values hang on the gap, and on giving electrons and holes the same relaxation time. r²SCAN usually makes a gap too narrow. HSE06 gives these bands a gap of 1.46 eV.", "The bands have a gap of 0.96 eV, against a gap of 1.02 eV without spin–orbit coupling.", "Within 0.3 eV of their top, the valence bands have maxima at Γ (one valley) and at Γ (one valley, in one spin–orbit branch, 0.09 eV lower). Where the coupling parts the spins, a valley that is named for a point may lie beside it.", "The sums count the calculated bands' states within 1.2 eV of the band edges, with BoltzTraP2's limit on the Fermi function's argument (fd._FD_XMAX) set to 60. For the second set, our script finds the mean squared velocity at each energy in bins of 0.005 meV, on up to eight randomly shifted k-meshes.", "BoltzTraP2 interpolated the bands from 442 k-points that symmetry leaves distinct, and misses further points near the edges by about 1 meV. The crystal's lattice planes lie up to 8.5 Å apart, so each k-point near a band edge was put on a line of 12 across the zone, at right angles to those planes. As a check, the sums were repeated with lines of half as many, and with a Fourier series that is smoother from one line to the next, each time with other random shifts. That changes the given tables of Seebeck coefficients and conductivities by 3% or less, with a coefficient's size taken as at least 86 μV/K and at most 500. Any that it changes by over 5%, or doesn't give, is null, as is an axis's coefficient wherever its conductivity is. So is any mass or power factor that rests on one, or itself changes by over 10%, or whose best doping isn't settled.", "The undoped values hang on the gap, and the coefficient above all on the assumption that electrons and holes have the same relaxation time. At 600 and 900 K they hold only for a perfect crystal, since a real one's defects can outnumber so few carriers. At 300 K so few carriers cross the gap that they aren't given.", "The highest power factor is sought among the dopings of 10¹⁷ to 10²¹ per cm³ that give the coefficient the carriers' own sign, and leave the Fermi level within 0.5 eV of the gap. At 300 K its coefficient is under 100 μV/K in size, so the carriers' own conduction of heat would leave a poor thermoelectric."]}, "run_times": {"this_property": ["r²SCAN single point, 2 runs (16 atoms): 20 s (24 k-points) and 45 s (96 k-points) on 4 vCPUs (AMD EPYC).", "r²SCAN single point with band energies (16 atoms, 24 k-points, bands at 54 k-points): 28 s on 16 vCPUs (AMD EPYC).", "r²SCAN single point with band energies (16 atoms, 24 k-points, bands at 4 k-points): 25 s on 4 vCPUs (AMD EPYC).", "r²SCAN+SOC single point with band energies, 4 runs (16 atoms, 24 k-points): from 38 s (bands at 26 k-points) to 4.3 min (bands at 49 k-points) on 16 vCPUs, summing to 9.1 min.", "r²SCAN+SOC single point with band energies, 3 runs (16 atoms, 24 k-points, bands at 110 k-points): 2.8 to 8.4 min each on 16 vCPUs (Intel Xeon), summing to 17 min.", "BoltzTraP2, band interpolation and Boltzmann transport, 3 runs (16 atoms, 18 bands): from 24 s to 31 s (both of those: 442 irreducible k-points) on 4 vCPUs (AMD EPYC), summing to 85 s.", "BoltzTraP2, band interpolation and search for valleys (16 atoms, 18 bands, 118 irreducible k-points): 6 s on 4 vCPUs (Intel Xeon).", "Together these used 7.3 vCPU-hours."]}}